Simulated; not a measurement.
{"formula": "Sr2As2O7", "space_group": "C2/m", "property": "phonon spectrum", "method": {"name": "harmonic phonons by finite displacements in r²SCAN", "program": "Our DFT code for the forces and phonopy 4.13 for the interpolation, with our own scripts for the force constants and sums", "known_error": "In our tests of r²SCAN, 11 of 136 crystals with a measured structure had an imaginary mode, and in 7 crystals whose lowest mode was at 20i to 73i cm⁻¹, VASP's lay within 9 cm⁻¹ of it."}, "notes": ["The force constants are from frozen waves at 9 distinct wavevectors, on a superlattice that is at least 14 Å across.", "The LO–TO splitting is from Born charges and ε∞ found by perturbation theory in our DFT code with r²SCAN.", "The optical frequencies at Γ are without the shift of the longitudinal modes.", "The zone's boundary is listed only where a wave doubles the cell.", "The dispersion's lines are in the reciprocal axes of the conventional cell, and run from Γ up to the wave that doubles the primitive cell. A point with * is interpolated, which is least sure for the lowest branches, and can make a real mode imaginary. At ζ = 0 the longitudinal modes have their shift for that direction.", "A negative frequency is an imaginary one.", "Wavevectors q are in the reciprocal axes of the conventional cell. After ≡ comes the shortest equivalent one.", "The remaining notes are on the crystal's structure and ground state.", "The gap in r²SCAN is typically 20 to 30% too narrow, by our tests."], "caution": "Some of these results are doubtful; see the notes after them.", "structure": {"cell": {"a": 7.384, "b": 9.842, "c": 5, "beta": 100.58}, "sites": [["Sr", "4g", 0, 0.3047, 0], ["As", "4i", 0.2199, 0, 0.4143], ["O", "2c", 0, 0, 0.5], ["O", "4i", 0.367, 0, 0.7099], ["O", "8j", 0.2317, 0.1417, 0.2342]], "relaxed_in": "r²SCAN", "starting_structure": "a calculated one, made by putting other elements into a structure from the Materials Project or the Crystallography Open Database and relaxing it with the learned potential PET-OMat"}, "values": {"has_imaginary_modes": true, "most_imaginary_frequency_cm-1": -86, "most_imaginary_at": "q = (0, 0, 1/2)", "highest_frequency_cm-1": 944, "optical_frequencies_at_gamma_cm-1": [-61, -57, 72, 109, 127, 140, 150, 156, 180, 186, 221, 235, 260, 284, 294, 314, 330, 357, 358, 365, 398, 412, 451, 785, 846, 853, 857, 859, 874, 909], "highest_longitudinal_frequency_at_gamma_cm-1": 944, "frequencies_at_zone_boundary_cm-1": {"q = (0, 0, 1/2)": [-86, -63, 79, 96, 103, 109, 135, 146, 147, 160, 165, 168, 177, 197, 217, 254, 267, 292, 335, 339, 362, 368, 372, 396, 409, 452, 791, 851, 852, 859, 870, 904, 939], "q = (1, 0, 1/2) ≡ (0, 1, 1/2)": [-85, -60, 39, 79, 83, 87, 113, 113, 123, 133, 142, 192, 193, 223, 225, 252, 274, 286, 319, 341, 350, 372, 378, 388, 418, 459, 790, 852, 864, 868, 873, 884, 914], "q = (1/2, 1/2, 0)": [-79, -50, 44, 77, 100, 106, 117, 125, 130, 153, 160, 171, 179, 218, 225, 248, 295, 310, 322, 338, 343, 352, 390, 415, 434, 458, 801, 849, 860, 864, 884, 885, 932], "q = (1/2, 1/2, 1/2)": [-73, -62, 69, 70, 92, 105, 106, 130, 142, 163, 166, 168, 173, 216, 225, 228, 286, 300, 327, 336, 350, 374, 397, 406, 408, 442, 790, 849, 856, 871, 871, 903, 916], "q = (1, 0, 0) ≡ (0, 1, 0)": [-64, -57, 56, 95, 106, 114, 124, 131, 136, 148, 148, 193, 199, 205, 219, 257, 282, 305, 319, 339, 340, 346, 368, 382, 433, 472, 790, 842, 858, 868, 879, 911, 914]}, "dispersion_cm-1": {"(ζ, 0, 0)": {"ζ = 0": [-61, -46, 0, 0, 0, 72, 109, 127, 140, 153, 156, 186, 187, 221, 235, 260, 294, 299, 314, 332, 357, 358, 398, 412, 451, 460, 817, 846, 857, 859, 874, 885, 941], "ζ = 1/2*": [-82, -49, 64, 76, 96, 99, 123, 123, 135, 136, 153, 165, 204, 215, 225, 251, 296, 310, 321, 336, 343, 353, 387, 415, 430, 468, 810, 844, 853, 874, 883, 883, 930], "ζ = 1": [-64, -57, 56, 95, 106, 114, 124, 131, 136, 148, 148, 193, 199, 205, 219, 257, 282, 305, 319, 339, 340, 346, 368, 382, 433, 472, 790, 842, 858, 868, 879, 911, 914]}, "(0, ζ, 0)": {"ζ = 0": [-57, -47, 0, 0, 0, 72, 109, 127, 149, 150, 156, 180, 186, 235, 247, 260, 284, 294, 314, 330, 358, 365, 374, 398, 437, 451, 785, 853, 857, 859, 874, 909, 922], "ζ = 1/2*": [-61, -51, 33, 64, 94, 95, 108, 119, 138, 164, 167, 172, 175, 227, 235, 259, 284, 297, 316, 335, 352, 357, 366, 391, 434, 464, 788, 849, 858, 864, 875, 912, 918], "ζ = 1": [-64, -57, 56, 95, 106, 114, 124, 131, 136, 148, 148, 193, 199, 205, 219, 257, 282, 305, 319, 339, 340, 346, 368, 382, 433, 472, 790, 842, 858, 868, 879, 911, 914]}, "(0, 0, ζ)": {"ζ = 0": [-61, -56, 0, 0, 0, 72, 109, 127, 140, 156, 165, 186, 221, 224, 235, 260, 286, 294, 314, 356, 357, 358, 368, 398, 412, 451, 790, 846, 857, 859, 874, 903, 939], "ζ = 1/4*": [-77, -59, 55, 61, 84, 86, 124, 129, 143, 154, 164, 180, 207, 208, 232, 256, 276, 293, 319, 352, 359, 364, 370, 397, 410, 451, 790, 848, 857, 858, 872, 903, 938], "ζ = 1/2": [-86, -63, 79, 96, 103, 109, 135, 146, 147, 160, 165, 168, 177, 197, 217, 254, 267, 292, 335, 339, 362, 368, 372, 396, 409, 452, 791, 851, 852, 859, 870, 904, 939]}}, "density_of_states": {"bin_width_cm-1": 50, "percent_of_modes": [1, 8, 14, 10, 8, 5, 10, 9, 5, 2, 0, 0, 0, 0, 0, 2, 3, 11, 4], "percent_imaginary": 6.1}, "mean_frequency_cm-1": null, "zero_point_energy_meV_per_atom": null, "vibrational_entropy_J_per_K_mol_atoms": null, "isochoric_heat_capacity_J_per_K_mol_atoms": null}, "ground_state": {"method": "r²SCAN", "program": "our DFT code", "energy_above_hull_meV_per_atom": 38, "magnetic_order": "none"}, "notes_on_the_results": {"notes": ["There are imaginary modes at 9 of the 9 wavevectors that were calculated. The lowest calculated mode is 86i cm⁻¹ at q = (0, 0, 1/2). It has 79% of its kinetic energy on O and 12% on Sr. O moves furthest. So the crystal would distort at 0 K, unless zero-point motion prevents it. Heat can make such a structure stable, which harmonic phonons can't show.", "The sums over the modes don't count as values, since they need every mode to be real. With every imaginary mode, which is 6.1% of all, taken as a real one of the same size, the sums over the zone give a mean frequency of 360 cm⁻¹, a zero-point energy of 66.9 meV per atom, and at 298 K an entropy of 23.4 and a heat capacity of 18.9 J/(K·mol of atoms). The lowest gap in the spectrum runs from 260 to 267 cm⁻¹."]}, "run_times": {"this_property": ["Our DFT code, r²SCAN single point, 90 runs: from 11 s (11 atoms, 64 k-points) to 25 s (22 atoms, 32 k-points) on 4 vCPUs (AMD EPYC), summing to 30 min.", "Our DFT code, r²SCAN single point, 37 runs (44 atoms, 16 k-points): 14 to 30 s each on 16 vCPUs, summing to 11 min.", "Our DFT code, r²SCAN DFPT permittivity and Born charges with their ground state (11 atoms, 48 k-points, further k-points of its own for the field's response): 13 s on 16 vCPUs (AMD EPYC).", "phonopy, phonon spectrum and thermal properties from given force constants (11 atoms): 4 s on 4 vCPUs (AMD EPYC).", "phonopy, phonon density of states from given force constants (11 atoms): 3 s on 4 vCPUs (AMD EPYC).", "phonopy, phonon dispersion from given force constants (11 atoms): 2 s on 4 vCPUs (AMD EPYC).", "Together these used 4.9 vCPU-hours."]}}